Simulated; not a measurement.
{"formula": "AgGaSiS4", "space_group": "I-4", "property": "phonon spectrum", "method": {"name": "harmonic phonons by finite displacements in r²SCAN", "program": "The DFT code for the forces and phonopy 4.13 for the interpolation, with our own scripts for the force constants and sums", "known_error": "In our tests of r²SCAN on insulators without moments, the highest optical frequency at Γ, without any longitudinal shift, was typically 1.3% from the measured one (91 crystals) and the entropy at 298 K 1.2% (62), with nine in ten within about 6 and 4%, but one soft polar mode was 30% too low."}, "notes": ["The force constants are from frozen waves at 4 distinct wavevectors, on a superlattice that is at least 11 Å across.", "The LO–TO splitting is from Born charges and ε∞ found by perturbation theory with r²SCAN.", "The optical frequencies at Γ are without the shift of the longitudinal modes.", "The sums over the modes are given whether or not the crystal survives to each temperature, and leave out anharmonicity and thermal expansion.", "An instability between the calculated wavevectors could be missed, as could a weak one to a uniform strain.", "The Debye temperature is that of a Debye spectrum with the same mean frequency, and can lie far from the usual one, which rests on the sound waves.", "The dispersion's lines are in the reciprocal axes of the conventional cell, and run from Γ up to the wave that doubles the primitive cell. A point with * is interpolated, which is least sure for the lowest branches, and can make a real mode imaginary. At ζ = 0 the longitudinal modes have their shift for that direction.", "Wavevectors q are in the reciprocal axes of the conventional cell.", "The remaining notes are on the crystal's structure and ground state.", "r²SCAN puts Cu's and Ag's filled d levels too high, so such a compound's gap is typically 0.6 to 1.1 eV too narrow, and can close."], "structure": {"cell": {"a": 5.735, "c": 9.425}, "sites": [["Ag", "2a", 0, 0, 0], ["Ga", "2b", 0, 0, 0.5], ["Si", "2c", 0, 0.5, 0.25], ["S", "8g", 0.2093, 0.253, 0.3617]], "relaxed_in": "r²SCAN", "starting_structure": "a calculated one from the Alexandria database"}, "values": {"has_imaginary_modes": false, "highest_frequency_cm-1": 553, "optical_frequencies_at_gamma_cm-1": [63, 63, 72, 146, 146, 197, 204, 221, 221, 243, 292, 353, 353, 360, 401, 460, 523, 523], "highest_longitudinal_frequency_at_gamma_cm-1": 553, "frequencies_at_zone_boundary_cm-1": {"q = (1/2, 0, 1/2)": [41, 55, 58, 74, 94, 118, 128, 138, 185, 204, 212, 224, 236, 302, 348, 354, 363, 406, 472, 532, 544], "q = (0, 0, 1)": [44, 44, 58, 108, 108, 123, 130, 130, 192, 210, 212, 215, 215, 315, 338, 357, 357, 408, 503, 535, 535], "q = (1/2, 1/2, 0)": [48, 54, 55, 83, 97, 117, 129, 130, 192, 202, 207, 229, 238, 315, 339, 347, 363, 407, 474, 530, 548]}, "dispersion_cm-1": {"(ζ, 0, 0)": {"ζ = 0": [0, 0, 0, 63, 65, 71, 146, 150, 197, 204, 221, 225, 243, 292, 353, 360, 371, 401, 460, 523, 553], "ζ = 1/4*": [33, 35, 52, 67, 73, 78, 139, 146, 193, 202, 217, 225, 241, 295, 350, 359, 368, 404, 463, 526, 550], "ζ = 1/2*": [48, 54, 61, 83, 96, 99, 126, 140, 183, 205, 213, 225, 236, 305, 339, 358, 365, 406, 473, 532, 544], "ζ = 3/4*": [49, 51, 58, 105, 106, 110, 124, 136, 189, 206, 212, 218, 227, 314, 334, 357, 361, 407, 491, 535, 538], "ζ = 1": [44, 44, 58, 108, 108, 123, 130, 130, 192, 210, 212, 215, 215, 315, 338, 357, 357, 408, 503, 535, 535]}, "(ζ, ζ, 0)": {"ζ = 0": [0, 0, 0, 63, 65, 71, 146, 150, 197, 204, 221, 225, 243, 292, 353, 360, 371, 401, 460, 523, 553], "ζ = 1/8*": [24, 28, 39, 67, 68, 74, 144, 146, 196, 201, 219, 226, 242, 294, 351, 360, 369, 403, 461, 525, 551], "ζ = 1/4*": [40, 47, 59, 72, 83, 89, 135, 139, 194, 198, 216, 226, 241, 299, 346, 357, 365, 405, 466, 529, 547], "ζ = 3/8*": [48, 52, 58, 80, 92, 114, 125, 134, 193, 198, 212, 227, 240, 309, 342, 351, 364, 407, 472, 530, 547], "ζ = 1/2": [48, 54, 55, 83, 97, 117, 129, 130, 192, 202, 207, 229, 238, 315, 339, 347, 363, 407, 474, 530, 548]}, "(0, 0, ζ)": {"ζ = 0": [0, 0, 0, 63, 63, 72, 146, 146, 204, 219, 221, 221, 243, 292, 353, 353, 364, 401, 503, 523, 523], "ζ = 1/4*": [22, 22, 38, 66, 66, 73, 145, 145, 202, 218, 220, 220, 239, 295, 354, 354, 360, 403, 503, 525, 525], "ζ = 1/2*": [37, 37, 58, 79, 79, 89, 142, 142, 199, 214, 218, 218, 229, 301, 352, 355, 355, 406, 503, 529, 529], "ζ = 3/4*": [43, 43, 59, 97, 97, 112, 135, 135, 195, 211, 216, 216, 217, 310, 343, 356, 356, 408, 503, 533, 533], "ζ = 1": [44, 44, 58, 108, 108, 123, 130, 130, 192, 210, 212, 215, 215, 315, 338, 357, 357, 408, 503, 535, 535]}}, "density_of_states": {"bin_width_cm-1": 40, "percent_of_modes": [1, 16, 11, 10, 6, 18, 0, 5, 10, 4, 5, 4, 1, 10]}, "mean_frequency_cm-1": 242, "mean_frequency_by_element_cm-1": {"Ag": 73, "Ga": 179, "Si": 388, "S": 264}, "debye_temperature_of_the_mean_frequency_K": 465, "widest_gap_cm-1": 52, "branch_groups": [{"branches": 8, "range_cm-1": [0, 150], "kinetic_energy_percent": {"S": 37, "Ag": 34, "Ga": 23}}, {"branches": 5, "range_cm-1": [183, 243], "kinetic_energy_percent": {"S": 74, "Si": 12}}, {"branches": 1, "range_cm-1": [292, 315], "kinetic_energy_percent": {"S": 86, "Ga": 13}}, {"branches": 3, "range_cm-1": [333, 371], "kinetic_energy_percent": {"S": 81, "Ga": 17}}, {"branches": 1, "range_cm-1": [401, 408], "kinetic_energy_percent": {"S": 94}}, {"branches": 1, "range_cm-1": [460, 503], "kinetic_energy_percent": {"Si": 56, "S": 44}}, {"branches": 2, "range_cm-1": [523, 553], "kinetic_energy_percent": {"Si": 64, "S": 35}}], "zero_point_energy_meV_per_atom": 45.1, "vibrational_free_energy_meV_per_atom": {"50 K": 44, "100 K": 41, "200 K": 24, "298 K": -2, "600 K": -121, "1000 K": -337}, "vibrational_entropy_J_per_K_mol_atoms": {"50 K": 4.0, "100 K": 10.3, "200 K": 21.1, "298 K": 29.3, "600 K": 45.4, "1000 K": 57.8}, "isochoric_heat_capacity_J_per_K_mol_atoms": {"50 K": 6.4, "100 K": 12.2, "200 K": 18.9, "298 K": 21.6, "600 K": 24.0, "1000 K": 24.6}, "isochoric_specific_heat_at_298_K_J_per_g_K": 0.453, "mean_on_site_force_constant_N_per_m": {"Ag": 49, "Ga": 179, "Si": 299, "S": 164}, "rms_displacement_along_one_axis_at_298_K_Å": {"Ag": 0.151, "Ga": 0.102, "Si": 0.098, "S": 0.112}, "rms_displacement_along_one_axis_at_0_K_Å": {"Ag": 0.052, "Ga": 0.044, "Si": 0.049, "S": 0.054}, "rms_displacement_by_axis_at_298_K_Å": {"Ag": {"c": 0.153, "perpendicular to c": 0.149}, "Ga": {"c": 0.107, "perpendicular to c": 0.1}, "Si": {"c": 0.095, "perpendicular to c": 0.099}, "S": {"c": 0.121, "perpendicular to c": 0.107}}}, "ground_state": {"method": "r²SCAN", "program": "dft", "energy_above_hull_meV_per_atom": 0, "magnetic_order": "none"}, "notes_on_the_results": {"notes": ["The zone's boundary is listed only where a wave doubles the cell. The softest mode there has 59% of its kinetic energy on Ag, 24% on S and 12% on Ga. Ag moves furthest."]}, "run_times": {"this_property": ["r²SCAN single point, 51 runs: from 9 s (7 atoms, 128 k-points) to 31 s (14 atoms, 64 k-points) on 4 vCPUs (AMD EPYC), summing to 16 min.", "r²SCAN DFPT permittivity and Born charges with their ground state (7 atoms, 4×4×4 k-mesh, further k-points of its own for the field's response): 19 s on 4 vCPUs (AMD EPYC).", "phonopy, phonon spectrum and thermal properties from given force constants (7 atoms): 3 s on 4 vCPUs (AMD EPYC).", "phonopy, phonon density of states from given force constants (7 atoms): 2 s on 4 vCPUs (AMD EPYC).", "phonopy, phonon dispersion from given force constants (7 atoms): 2 s on 4 vCPUs (AMD EPYC).", "Together these used 67 vCPU-minutes."]}}